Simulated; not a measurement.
{"material": "amorphous Hf₀.₆Al₀.₄O₁.₈ on monolayer MoTe₂", "family": "amorphous insulators on monolayer channels", "design": {"channel": "MoTe2", "host": "Hf", "guest": "Al", "share": 0.4, "nitrogen": 0}, "what": "one periodic stack of amorphous Hf₀.₆Al₀.₄O₁.₈ and monolayer MoTe₂, with two interfaces", "formula": "Al20Hf30Mo12H8O94Te24", "method": "A stack is periodic, with one perfect trigonal prismatic sheet of 12 formula units between the two faces of a film of the insulator. The film was melted and quenched alone by the learned potential PET-MAD, with every mass set to 25 u, and four hydrogens on each face, which extra anions balance (two H₂O in an oxide). Restraints kept it within 21 Å, the anions apart, and each hydrogen on an anion near its face. That potential, with D3's dispersion, laid the sheet on the film and set the stack's height. Then r²SCAN+rVV10 relaxed its atoms for up to about eight steps at Γ, and r²SCAN at one other k-point lined up the sheet and the film's middle by the potentials at their atoms. The insulator's edges are medians over 6 cells of the glass alone, which PET-MAD quenched and r²SCAN relaxed. They are from PBE0 with 1/ε∞ of exact exchange, in one snapshot of PET-MAD's zero-point and 300 K vibrations. The sheet is cut from the 2H crystal, as r²SCAN+rVV10 relaxes that. Its edges are the free sheet's in HSE06, each moved as spin–orbit coupling moves r²SCAN's. The code is our DFT code, but for the crystal, the spin–orbit shifts and the glass's ε∞, which are VASP's.", "check_against_measurements": {"summary": "This method failed its check, against 20 barriers for holes by photoemission on MoS₂ and WS₂ of one or more layers. A change of insulator was 1.31 eV off (root mean square), where 0.5 was allowed and predicting no change gives 1.28. The values were 1.0 eV off, and the worst, one each of TiO₂ and ZnO, 2.5 eV. Three changes of channel on silica were 0.95 eV off, against 0.57. Six conduction edges by internal photoemission were from 0.4 eV too low to 1.4 eV too high. These figures are from before hydrogen was tethered to the anions in the melt. The channel's gap, which the barrier for electrons subtracts, is unchecked, as are the density, the permittivity and the bonds.", "properties": {}}, "caveats": ["The barriers rest on the dipoles of the film's faces, which the potential and the assumed amount of hydrogen set, and the standard errors leave that out. The potential feels no long-range field, and nothing keeps a film unpolarised. So a stack's barriers are for the film's middle, between faces whose own can differ by 2 eV. An insulator that is grown on a sheet may meet it quite differently, and its screening of the sheet's gap isn't included.", "A stack has a gap if r²SCAN gives it over 0.3 eV at its one k-point. The others are averaged in, and the mean is unsound if they are the majority.", "By our own rule, a cell is partly crystallised if its cations' strongest Bragg peak is over half a perfect crystal's. Glassy ones have 0.15 to 0.4 of it, and some lie between.", "The hybrid's gaps of these glasses can miss those of real films by about 2 eV either way. Silica's is 9.9 eV against a measured 8.9 (Afanas'ev and Stesmans, 2000).", "The quick quench leaves defects in some films, such as molecules of water, or silicon with under four anions."], "this_stack": {"electron_barrier_ev": 1.897, "hole_barrier_ev": 3.313, "r2scan_gap_at_one_k_point_ev": 1.515}, "mean_of_all_stacks": {"electron_barrier_ev": 1.986, "hole_barrier_ev": 3.224, "percent_with_a_gap": 100.0}, "partly_crystallised": false, "strongest_bragg_peak_of_the_cations": 0.182, "closest_pair_across_without_hydrogen": {"atoms": "Te–Al", "angstrom": 2.97}, "hydrogens_on_no_anion": 0, "oxygens_with_two_or_more_hydrogens": 0, "quench_ps": 13.8, "structure_from_learned_potential": {"lattice_angstrom": [[12.271, 0.0, 0.0], [-6.135, 10.627, 0.0], [0.0, 0.0, 23.483]], "sites_fractional": [["Mo", 0.1469, 0.6413, 0.0766], ["Te", 0.8144, 0.3082, 0.9996], ["Te", 0.813, 0.3066, 0.1537], ["Mo", 0.3138, 0.9751, 0.0767], ["Te", 0.9801, 0.6404, 0.0001], ["Te", 0.9808, 0.6417, 0.153], ["Mo", 0.146, 0.139, 0.0779], ["Te", 0.8119, 0.8046, 0.9995], ["Te", 0.8148, 0.8096, 0.1532], ["Mo", 0.3121, 0.4754, 0.0802], ["Te", 0.9813, 0.141, 0.0003], ["Te", 0.9761, 0.1375, 0.1518], ["Mo", 0.4797, 0.8076, 0.0762], ["Te", 0.1486, 0.4744, 0.0012], ["Te", 0.1433, 0.4745, 0.1544], ["Mo", 0.4818, 0.3079, 0.0792], ["Te", 0.1467, 0.9737, 0.9995], ["Te", 0.1473, 0.9732, 0.1541], ["Mo", 0.6473, 0.641, 0.0779], ["Te", 0.3158, 0.3105, 0.0054], ["Te", 0.3115, 0.3056, 0.1552], ["Mo", 0.8122, 0.9722, 0.0749], ["Te", 0.478, 0.6383, 0.0021], ["Te", 0.4814, 0.6433, 0.1545], ["Mo", 0.6472, 0.1422, 0.076], ["Te", 0.3136, 0.8078, 0.9999], ["Te", 0.3134, 0.808, 0.1527], ["Mo", 0.8144, 0.474, 0.0771], ["Te", 0.4801, 0.1429, 0.0005], ["Te", 0.4809, 0.1396, 0.154], ["Mo", 0.9805, 0.808, 0.0765], ["Te", 0.6462, 0.4736, 0.0016], ["Te", 0.649, 0.4748, 0.1547], ["Mo", 0.9795, 0.3077, 0.0769], ["Te", 0.6454, 0.9736, 0.999], ["Te", 0.6478, 0.9758, 0.151], ["O", 0.0522, 0.0543, 0.8201], ["Hf", 0.7272, 0.7882, 0.5484], ["O", 0.8954, 0.7828, 0.5432], ["O", 0.8988, 0.2204, 0.3246], ["Hf", 0.9526, 0.2925, 0.4025], ["O", 0.3565, 0.3628, 0.31], ["O", 0.7479, 0.2466, 0.3889], ["O", 0.8571, 0.2668, 0.4846], ["Hf", 0.0342, 0.959, 0.5143], ["O", 0.3211, 0.2045, 0.7853], ["O", 0.0805, 0.3303, 0.4778], ["O", 0.6757, 0.8805, 0.7192], ["O", 0.6602, 0.1308, 0.2624], ["Hf", 0.1549, 0.4588, 0.5445], ["O", 0.0493, 0.2855, 0.8595], ["O", 0.4483, 0.0421, 0.5973], ["Hf", 0.9343, 0.8635, 0.7987], ["Hf", 0.5664, 0.4797, 0.6245], ["O", 0.557, 0.9185, 0.6216], ["Hf", 0.1648, 0.7021, 0.6432], ["O", 0.5972, 0.1818, 0.5167], ["Hf", 0.4692, 0.2046, 0.5616], ["O", 0.7071, 0.8649, 0.3974], ["O", 0.56, 0.6457, 0.7399], ["Hf", 0.6554, 0.5331, 0.7727], ["Al", 0.7366, 0.9627, 0.4574], ["O", 0.6758, 0.6681, 0.4761], ["O", 0.3294, 0.4222, 0.7687], ["O", 0.3759, 0.011, 0.3935], ["O", 0.3403, 0.1332, 0.4993], ["O", 0.3305, 0.6489, 0.7848], ["O", 0.8116, 0.2021, 0.7989], ["Hf", 0.0448, 0.3353, 0.6763], ["O", 0.5395, 0.4497, 0.836], ["O", 0.9286, 0.8755, 0.4264], ["Al", 0.3, 0.9913, 0.3238], ["O", 0.5955, 0.3207, 0.6259], ["O", 0.6416, 0.04, 0.4567], ["Al", 0.8856, 0.6365, 0.5598], ["Hf", 0.6145, 0.4788, 0.4812], ["O", 0.7202, 0.5432, 0.5578], ["O", 0.1417, 0.8819, 0.4732], ["O", 0.9486, 0.616, 0.6237], ["Hf", 0.2832, 0.0173, 0.7562], ["Hf", 0.308, 0.2895, 0.7101], ["O", 0.0985, 0.2817, 0.2572], ["Al", 0.7659, 0.2385, 0.7349], ["O", 0.2203, 0.769, 0.8467], ["Al", 0.534, 0.9852, 0.279], ["O", 0.7925, 0.8966, 0.6238], ["Al", 0.3102, 0.9964, 0.4645], ["O", 0.6994, 0.3429, 0.7368], ["Al", 0.3635, 0.8008, 0.8091], ["Hf", 0.6339, 0.8087, 0.8062], ["O", 0.8961, 0.3673, 0.6935], ["O", 0.8916, 0.1476, 0.7016], ["O", 0.9929, 0.766, 0.8632], ["O", 0.2671, 0.3857, 0.545], ["O", 0.4937, 0.3851, 0.5462], ["O", 0.1393, 0.5317, 0.6167], ["Hf", 0.377, 0.6027, 0.7061], ["O", 0.8698, 0.631, 0.4029], ["O", 0.262, 0.0271, 0.8554], ["O", 0.3169, 0.1931, 0.614], ["O", 0.111, 0.9642, 0.5858], ["Al", 0.3827, 0.4047, 0.8371], ["O", 0.4004, 0.4737, 0.6557], ["O", 0.1868, 0.4916, 0.715], ["Al", 0.4915, 0.9622, 0.4155], ["O", 0.3184, 0.4957, 0.8696], ["O", 0.646, 0.1042, 0.6963], ["Hf", 0.4488, 0.9584, 0.675], ["O", 0.3008, 0.5316, 0.3799], ["O", 0.8183, 0.9499, 0.8156], ["O", 0.4338, 0.7962, 0.3968], ["O", 0.2504, 0.9079, 0.6692], ["O", 0.6256, 0.8636, 0.515], ["O", 0.1841, 0.7654, 0.5671], ["Hf", 0.5643, 0.9977, 0.5426], ["O", 0.3933, 0.3848, 0.4415], ["O", 0.7504, 0.712, 0.8002], ["O", 0.8743, 0.7747, 0.3266], ["Al", 0.5701, 0.8191, 0.3535], ["O", 0.1442, 0.8782, 0.3292], ["O", 0.7316, 0.4064, 0.4628], ["O", 0.1674, 0.2715, 0.6553], ["Hf", 0.1711, 0.2163, 0.3116], ["O", 0.0965, 0.154, 0.5382], ["Al", 0.7366, 0.161, 0.3275], ["Al", 0.2177, 0.0237, 0.6384], ["O", 0.5674, 0.6916, 0.8739], ["O", 0.4075, 0.9311, 0.486], ["Hf", 0.0318, 0.6502, 0.8035], ["O", 0.1972, 0.083, 0.7033], ["O", 0.5414, 0.8392, 0.2782], ["O", 0.2917, 0.1296, 0.3051], ["O", 0.3767, 0.9157, 0.7595], ["Hf", 0.738, 0.0184, 0.6557], ["O", 0.1302, 0.2749, 0.3845], ["O", 0.085, 0.2857, 0.7574], ["Hf", 0.8672, 0.5183, 0.6954], ["O", 0.1131, 0.8641, 0.7801], ["Al", 0.5622, 0.2717, 0.6967], ["O", 0.1428, 0.7192, 0.417], ["O", 0.5679, 0.6716, 0.3452], ["O", 0.5962, 0.9955, 0.3516], ["Al", 0.7109, 0.2443, 0.4617], ["Hf", 0.9302, 0.1427, 0.7941], ["O", 0.6136, 0.5138, 0.3937], ["O", 0.6247, 0.6686, 0.6136], ["O", 0.5057, 0.3782, 0.7115], ["O", 0.011, 0.3016, 0.5883], ["O", 0.7604, 0.0976, 0.5743], ["O", 0.9901, 0.4687, 0.4081], ["O", 0.0564, 0.5112, 0.8244], ["O", 0.8616, 0.972, 0.5145], ["O", 0.7242, 0.5737, 0.6852], ["Al", 0.1581, 0.8681, 0.8592], ["Hf", 0.1765, 0.4568, 0.8026], ["Hf", 0.2608, 0.6501, 0.4121], ["Hf", 0.4369, 0.4868, 0.368], ["O", 0.052, 0.636, 0.7197], ["O", 0.0237, 0.0462, 0.3283], ["Hf", 0.7363, 0.7058, 0.3897], ["O", 0.8909, 0.098, 0.4308], ["O", 0.3462, 0.743, 0.6718], ["O", 0.1223, 0.087, 0.4413], ["O", 0.44, 0.1206, 0.7061], ["O", 0.9684, 0.607, 0.5038], ["Hf", 0.9225, 0.1701, 0.5279], ["O", 0.9079, 0.8474, 0.7173], ["Al", 0.1338, 0.7234, 0.4974], ["Al", 0.2147, 0.249, 0.5888], ["O", 0.2595, 0.2708, 0.8784], ["O", 0.2151, 0.6143, 0.4935], ["Hf", 0.0299, 0.798, 0.3901], ["Hf", 0.734, 0.7646, 0.6867], ["O", 0.5197, 0.8654, 0.8293], ["Al", 0.891, 0.5175, 0.4396], ["Al", 0.9824, 0.0333, 0.3987], ["O", 0.386, 0.9602, 0.2762], ["Hf", 0.2108, 0.2714, 0.4621], ["O", 0.8469, 0.5667, 0.7788], ["Al", 0.209, 0.1324, 0.8397], ["H", 0.5168, 0.7733, 0.2504], ["H", 0.9086, 0.8577, 0.3096], ["H", 0.0147, 0.2602, 0.2726], ["H", 0.372, 0.2056, 0.3], ["H", 0.5994, 0.635, 0.8795], ["H", 0.3862, 0.5834, 0.8728], ["H", 0.0036, 0.3063, 0.8867], ["H", 0.1899, 0.2853, 0.8885]]}, "structure_after_r2scan": {"lattice_angstrom": [[12.271, 0.0, 0.0], [-6.135, 10.627, 0.0], [0.0, 0.0, 23.483]], "sites_fractional": [["Mo", 0.1615, 0.5896, 0.0692], ["Te", 0.8299, 0.2546, 0.9936], ["Te", 0.8284, 0.2529, 0.1479], ["Mo", 0.329, 0.9202, 0.0686], ["Te", 0.9928, 0.5852, 0.9926], ["Te", 0.9954, 0.5882, 0.1468], ["Mo", 0.1596, 0.0837, 0.0704], ["Te", 0.8236, 0.75, 0.9932], ["Te", 0.8292, 0.7549, 0.1471], ["Mo", 0.3265, 0.4202, 0.0735], ["Te", 0.9952, 0.0871, 0.9931], ["Te", 0.9925, 0.0834, 0.1465], ["Mo", 0.4953, 0.754, 0.07], ["Te", 0.1614, 0.4196, 0.9959], ["Te", 0.1591, 0.4241, 0.1476], ["Mo", 0.4969, 0.2533, 0.0727], ["Te", 0.1595, 0.9168, 0.9931], ["Te", 0.1613, 0.9174, 0.1461], ["Mo", 0.6614, 0.5857, 0.0722], ["Te", 0.3312, 0.2541, 0.9984], ["Te", 0.3255, 0.2504, 0.1487], ["Mo", 0.8275, 0.919, 0.0689], ["Te", 0.4932, 0.5828, 0.9966], ["Te", 0.495, 0.5889, 0.1488], ["Mo", 0.6627, 0.0882, 0.0697], ["Te", 0.3304, 0.7536, 0.9923], ["Te", 0.3282, 0.755, 0.1461], ["Mo", 0.8291, 0.42, 0.0708], ["Te", 0.4968, 0.0901, 0.9932], ["Te", 0.4945, 0.0838, 0.1465], ["Mo", 0.9924, 0.7515, 0.0692], ["Te", 0.661, 0.4194, 0.9951], ["Te", 0.6637, 0.4202, 0.1491], ["Mo", 0.9946, 0.2529, 0.0711], ["Te", 0.6611, 0.9204, 0.9925], ["Te", 0.6634, 0.9221, 0.1455], ["O", 0.0511, 0.0672, 0.8207], ["Hf", 0.7242, 0.8019, 0.5515], ["O", 0.8914, 0.7947, 0.5457], ["O", 0.8946, 0.2229, 0.3264], ["Hf", 0.9491, 0.302, 0.4029], ["O", 0.3473, 0.3707, 0.3115], ["O", 0.7461, 0.2543, 0.3892], ["O", 0.8544, 0.28, 0.4848], ["Hf", 0.0298, 0.9722, 0.5167], ["O", 0.3169, 0.2225, 0.7869], ["O", 0.0775, 0.345, 0.479], ["O", 0.6979, 0.9157, 0.7242], ["O", 0.6574, 0.1301, 0.2634], ["Hf", 0.1562, 0.475, 0.5458], ["O", 0.0354, 0.2962, 0.8548], ["O", 0.4479, 0.0573, 0.5999], ["Hf", 0.9306, 0.8746, 0.7993], ["Hf", 0.5589, 0.4904, 0.6276], ["O", 0.5563, 0.9347, 0.6256], ["Hf", 0.1643, 0.7231, 0.6433], ["O", 0.5946, 0.197, 0.5177], ["Hf", 0.466, 0.2172, 0.5636], ["O", 0.6977, 0.8735, 0.401], ["O", 0.5429, 0.6923, 0.7355], ["Hf", 0.6625, 0.5288, 0.7742], ["Al", 0.7305, 0.9741, 0.4602], ["O", 0.6728, 0.6785, 0.48], ["O", 0.3373, 0.4547, 0.7721], ["O", 0.3701, 0.0205, 0.3954], ["O", 0.337, 0.1459, 0.5013], ["O", 0.3117, 0.6627, 0.7851], ["O", 0.8161, 0.2143, 0.7965], ["Hf", 0.0403, 0.3442, 0.6759], ["O", 0.5448, 0.4704, 0.8379], ["O", 0.9209, 0.8865, 0.43], ["Al", 0.2945, 0.9981, 0.3252], ["O", 0.5887, 0.3325, 0.6298], ["O", 0.6355, 0.0509, 0.459], ["Al", 0.8852, 0.6496, 0.56], ["Hf", 0.6175, 0.4908, 0.4839], ["O", 0.7219, 0.55, 0.559], ["O", 0.1369, 0.896, 0.4746], ["O", 0.951, 0.6315, 0.6239], ["Hf", 0.2758, 0.0336, 0.7603], ["Hf", 0.2912, 0.3083, 0.7159], ["O", 0.0837, 0.2631, 0.2528], ["Al", 0.7613, 0.2574, 0.7379], ["O", 0.2158, 0.7876, 0.8512], ["Al", 0.5269, 0.9887, 0.2805], ["O", 0.7863, 0.9087, 0.6262], ["Al", 0.3057, 0.0089, 0.4663], ["O", 0.6915, 0.3597, 0.7421], ["Al", 0.3552, 0.8151, 0.8118], ["Hf", 0.6296, 0.8251, 0.8062], ["O", 0.8905, 0.3812, 0.6952], ["O", 0.9003, 0.1649, 0.7], ["O", 0.9849, 0.7784, 0.863], ["O", 0.2669, 0.4004, 0.5444], ["O", 0.4924, 0.3993, 0.5483], ["O", 0.1539, 0.5559, 0.6178], ["Hf", 0.3654, 0.6199, 0.7069], ["O", 0.8673, 0.6433, 0.4059], ["O", 0.2535, 0.0441, 0.8566], ["O", 0.3141, 0.2054, 0.6147], ["O", 0.1071, 0.9782, 0.588], ["Al", 0.3933, 0.4438, 0.8405], ["O", 0.3941, 0.4862, 0.6586], ["O", 0.1716, 0.4959, 0.7185], ["Al", 0.4821, 0.9679, 0.4179], ["O", 0.3169, 0.5237, 0.8722], ["O", 0.6467, 0.1242, 0.6984], ["Hf", 0.4455, 0.9753, 0.6785], ["O", 0.2956, 0.5348, 0.3868], ["O", 0.8191, 0.9598, 0.8192], ["O", 0.4198, 0.8001, 0.3989], ["O", 0.2471, 0.9242, 0.6701], ["O", 0.621, 0.8762, 0.5184], ["O", 0.1836, 0.7823, 0.5669], ["Hf", 0.5612, 0.0113, 0.5454], ["O", 0.3862, 0.3876, 0.4416], ["O", 0.7377, 0.7187, 0.7876], ["O", 0.867, 0.7843, 0.3296], ["Al", 0.5592, 0.8248, 0.3569], ["O", 0.1384, 0.8866, 0.3303], ["O", 0.7341, 0.418, 0.4622], ["O", 0.1636, 0.287, 0.6526], ["Hf", 0.1635, 0.2195, 0.3127], ["O", 0.0932, 0.1694, 0.5399], ["Al", 0.7321, 0.1638, 0.3286], ["Al", 0.2125, 0.0397, 0.6411], ["O", 0.5726, 0.7037, 0.8718], ["O", 0.403, 0.944, 0.4888], ["Hf", 0.0373, 0.6698, 0.8049], ["O", 0.193, 0.1, 0.7055], ["O", 0.5326, 0.8424, 0.2811], ["O", 0.2864, 0.1371, 0.3076], ["O", 0.3705, 0.9316, 0.7628], ["Hf", 0.7369, 0.0344, 0.6578], ["O", 0.1202, 0.2805, 0.3851], ["O", 0.1049, 0.2874, 0.757], ["Hf", 0.8714, 0.5365, 0.6954], ["O", 0.1088, 0.8766, 0.7813], ["Al", 0.553, 0.2852, 0.7004], ["O", 0.1366, 0.7334, 0.4182], ["O", 0.5607, 0.6795, 0.349], ["O", 0.5874, 0.0002, 0.3543], ["Al", 0.7074, 0.2547, 0.462], ["Hf", 0.9333, 0.1511, 0.7915], ["O", 0.6107, 0.5248, 0.3972], ["O", 0.626, 0.6789, 0.6159], ["O", 0.501, 0.3943, 0.7162], ["O", 0.0072, 0.3236, 0.5885], ["O", 0.7582, 0.1131, 0.5752], ["O", 0.997, 0.4849, 0.4074], ["O", 0.0534, 0.5253, 0.8253], ["O", 0.8576, 0.9852, 0.5177], ["O", 0.7211, 0.5844, 0.6877], ["Al", 0.1516, 0.8847, 0.8675], ["Hf", 0.1706, 0.4664, 0.8051], ["Hf", 0.2424, 0.6501, 0.4112], ["Hf", 0.4319, 0.4929, 0.3699], ["O", 0.0524, 0.6529, 0.7203], ["O", 0.0196, 0.0501, 0.332], ["Hf", 0.7298, 0.7166, 0.3931], ["O", 0.8858, 0.1091, 0.4337], ["O", 0.3429, 0.7647, 0.6738], ["O", 0.116, 0.0979, 0.4439], ["O", 0.4351, 0.1337, 0.7101], ["O", 0.9684, 0.6191, 0.505], ["Hf", 0.9201, 0.1858, 0.5294], ["O", 0.909, 0.8644, 0.7175], ["Al", 0.133, 0.7385, 0.4976], ["Al", 0.217, 0.2644, 0.5883], ["O", 0.2654, 0.3028, 0.8762], ["O", 0.2117, 0.6285, 0.4936], ["Hf", 0.0239, 0.8124, 0.3913], ["Hf", 0.7303, 0.7788, 0.6912], ["O", 0.5112, 0.8744, 0.8313], ["Al", 0.8937, 0.5309, 0.4401], ["Al", 0.976, 0.0437, 0.4016], ["O", 0.3793, 0.9641, 0.2784], ["Hf", 0.2054, 0.2835, 0.4625], ["O", 0.8511, 0.579, 0.7808], ["Al", 0.2072, 0.1559, 0.8423], ["H", 0.5147, 0.7782, 0.2533], ["H", 0.9008, 0.8658, 0.311], ["H", 0.0007, 0.245, 0.2674], ["H", 0.3656, 0.2138, 0.3014], ["H", 0.6106, 0.6523, 0.8774], ["H", 0.3781, 0.613, 0.8756], ["H", 0.9799, 0.3152, 0.8766], ["H", 0.2144, 0.3215, 0.9015]]}, "definitions": "The barrier for holes is the channel's valence edge less the insulator's, and that for electrons is the insulator's conduction edge less the channel's. By our own rule, the glass's valence edge passes over one filled level for every 20 anions, which in oxides usually puts it 0.2 to 0.7 eV under the highest, and with nitrogen can put it further. Its conduction edge passes over up to as many empty levels that are spread over fewer than ten atoms.", "run_times": ["r²SCAN and HSE06 on the channel in our DFT code, 2 runs (3 to 12 atoms): 17 to 235 s each on 16 vCPUs (AMD EPYC, Intel Xeon).", "melt, quench and vibrations of the glass with PET-MAD, 6 runs (112 atoms): 1,629 to 2,533 s each on 4 vCPUs (AMD EPYC).", "r²SCAN relaxation of the glass in our DFT code, 6 runs (112 atoms): 223 to 724 s each on 16 vCPUs (AMD EPYC, Intel Xeon).", "levels of the glass in our DFT code, once with HSE06 and twice with dielectric-dependent PBE0, 6 runs (112 atoms): 414 to 774 s each on 16 vCPUs (AMD EPYC, Intel Xeon).", "melt and quench of the film with PET-MAD, 16 runs (152 atoms): 2,379 to 5,106 s each on 4 vCPUs (AMD EPYC).", "relaxation of the sheet on the film with PET-MAD and D3, 16 runs (188 atoms): 574 to 881 s each on 4 vCPUs (AMD EPYC).", "r²SCAN+rVV10 relaxation of the stack in our DFT code, 16 runs (188 atoms): 121 to 443 s each on 16 vCPUs (AMD EPYC, Intel Xeon)."]}